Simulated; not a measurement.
{"formula": "Sr3Pt4As4", "space_group": "Immm", "property": "orbital make-up of the electronic states", "method": {"name": "r²SCAN, with Löwdin's projections of the states", "program": "our DFT code", "known_error": "In our tests on 61 crystals, our DFT code and VASP agreed within 0.05 eV on a centre and 1 point on a share nine times in ten, but another choice of orbitals often changes a share by 10 to 60% of itself, and typically moves a centre by 0.1 eV, or by 0.3 for an early metal's d and 0.7 for a metal's p."}, "notes": ["Our DFT code projects the states on free atoms' orbitals, made orthogonal by Löwdin's method, and our own script averages over energy, so counts and shares are approximate.", "A shell's centre is the mean energy of the middle 80% of its filled states, over all its element's atoms, and its marks are the means around their 10% and 90% points. Its count includes its share of the bonds, so a formally empty shell has one too.", "Energies are from the Fermi level, and states are counted down to −12 eV, or −17 for As 4s and As 4p. A shell may have gaps between its marks, so its centre is a mean and needn't be a level. Weight in a distant band can pull a mark far out, and the centre too.", "Densities of states are of both spins, and are converged to about 5%, except beside narrow peaks and in dips. Those at the Fermi level are averaged over about 0.1 eV, so beside a steep edge they take in its tail.", "The rest of the states lies in shells that aren't named, such as most elements' outer s, or in no orbital, as between the atoms. Most metals' empty p shells aren't projected on, so their neighbours' counts and shares take in part of that weight.", "The empty d shell of Sr is projected on for the shares, and not for the counts.", "The d shell of Sr is wide enough to take in part of the neighbours' states, so its weight at the Fermi level can be too high.", "These states are calculated without spin–orbit coupling, which would split Pt 5d."], "values": {"filled_shells": {"Pt 5d": {"electrons_per_atom": 9.1, "centre_eV": -3.44, "lower_mark_eV": -5.5, "upper_mark_eV": -1.4}, "As 4s": {"electrons_per_atom": 1.7, "centre_eV": -11.42, "lower_mark_eV": -12.9, "upper_mark_eV": -4.9}, "As 4p": {"electrons_per_atom": 3.9, "centre_eV": -3.74, "lower_mark_eV": -6.4, "upper_mark_eV": -0.7}}, "states_at_the_fermi_level_per_eV_per_atom": 0.29, "mean_states_per_eV_per_atom_in_ranges_from_the_fermi_level": {"−1.5 to 0 eV": 0.52, "−0.3 to 0 eV": 0.31, "0 to 0.3 eV": 0.31, "0 to 1.5 eV": 0.37}, "shares_at_the_fermi_level_percent": {"As 4p": 40, "Pt 5d": 34, "Sr 4d": 14, "As 4s": 4, "the rest": 7}, "states_at_the_fermi_level_per_eV_per_atom_of_its_element": {"Sr 4d": 0.15, "Pt 5d": 0.27, "As 4s": 0.032, "As 4p": 0.31}}, "structure": {"cell": {"a": 4.459, "b": 4.555, "c": 24.214}, "sites": [["Sr", "2a", 0, 0, 0], ["Sr", "4j", 0.5, 0, 0.1486], ["Pt", "4i", 0, 0, 0.4437], ["Pt", "4j", 0.5, 0, 0.2973], ["As", "4i", 0, 0, 0.2486], ["As", "4j", 0.5, 0, 0.4023]], "relaxed_in": "r²SCAN", "starting_structure": "a calculated one from the Alexandria database"}, "ground_state": {"method": "r²SCAN", "program": "our DFT code", "energy_above_hull_meV_per_atom": 74, "magnetic_order": "none"}, "notes_on_the_results": {"notes": ["Within 1.5 eV of the Fermi level the density of states, per eV and atom and averaged over about 0.1 eV, is highest (0.65) at −1.05 eV. Within 1.5 eV of the Fermi level it is lowest (0.24) at the upper end of that range.", "The remaining notes are on the crystal's structure and ground state.", "Another structure of this formula, one from OQMD in space group Pmmm, lies 33 meV per atom below the crystal."]}, "run_times": {"this_property": ["Our DFT code, r²SCAN single point with density of states, 2 runs (11 atoms, 8×8×8 k-mesh, 15×15×15 k-mesh for the density of states): 69 s to 2.2 min each on 16 vCPUs (Intel Xeon).", "Of these, the runs added for the analysis of the shells (methods run: r²SCAN) used 36 vCPU-minutes.", "Of these, the runs added for the analysis of the Fermi level (methods run: r²SCAN) used 18 vCPU-minutes.", "A calculation may also rest on runs that weren't added for it."]}}